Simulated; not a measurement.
{"material": "amorphous Sc₀.₉Sr₀.₁O₁.₄₅ on GaN", "family": "amorphous insulators on GaN and silicon carbide", "design": {"channel": "GaN", "host": "Sc", "guest": "Sr", "share": 0.1, "nitrogen": 0}, "what": "one cell of amorphous Sc₀.₉Sr₀.₁O₁.₄₅", "formula": "Sc38Sr4O61", "method": "Quenched from the melt with the learned potential PET-MAD, which also gave the vibrations, and relaxed with its cell in r²SCAN (our DFT code). The gap with vibrations is from one snapshot, so its difference from the gap at rest is noisy. A gap is at Γ. It passes over one filled level for every 20 anions, and up to as many empty ones that are spread over fewer than ten atoms. The optical permittivity is from r²SCAN in VASP.", "check_against_measurements": {"summary": "Barriers for holes were compared with 18 photoemission values from three groups, mostly of simple oxides on GaN. A change of insulator within one group's values was 0.63 eV off, against 1.03 eV for predicting no change, but among the metal oxides alone it was hardly better than predicting no change. Barriers for electrons failed the same check (1.6 eV off, no better than no change), and oxynitrides, the interface's own dipole and the other properties are unchecked.", "properties": {"barrier for holes": {"bar": "missed, with an error in a change of 0.63 eV, where 0.5 was allowed and predicting no change gives 1.03", "least_change_taken_as_resolved": "0.65 eV"}}, "failed": {"barrier for electrons": "an error in a change of 1.63 eV, against a bar of 0.50 and 1.60 for predicting no change"}}, "known_limit": "Against 12 measured cases on GaN and SiC, ten of this method's conduction edges were within about 0.8 eV, as often high as low. MgO's was about 3 eV too low, and that of an oxide of Al and Ti 1.5 eV too high. So a change in the barrier for electrons between insulators was no better than predicting none.", "caveats": ["By our own rule, a cell is partly crystallised if its cations' strongest Bragg peak is over half a perfect crystal's. Glassy ones have 0.15 to 0.4 of it, and some lie between.", "The hybrid's gaps of these glasses can miss those of real films by about 2 eV either way. Silica's is 9.9 eV against a measured 8.9 (Afanas'ev and Stesmans, 2000), and MgO's barriers on GaN are 2.3 eV for holes and 0.1 for electrons, against a measured 1.2 and 2.8 (Supardan and colleagues, 2019)."], "quench_ps": 13.8, "partly_crystallised": false, "gap_ev": {"r2scan": 4.285, "hse06": 5.368, "dielectric_dependent_pbe0": 6.175, "dielectric_dependent_pbe0_with_vibrations": 5.864}, "cations": {"Sc": {"anions_around": 5.684, "median_bond_angstrom": 2.098}, "Sr": {"anions_around": 6.0, "median_bond_angstrom": 2.567}}, "largest_force_left_ev_angstrom": 0.027, "structure_from_learned_potential": {"lattice_angstrom": [[11.207, 0.0, 0.0], [0.0, 11.207, 0.0], [0.0, 0.0, 11.207]], "sites_fractional": [["O", 0.2281, 0.3355, 0.7245], ["O", 0.3753, 0.8669, 0.052], ["Sr", 0.9353, 0.0269, 0.1351], ["O", 0.4135, 0.053, 0.8775], ["Sc", 0.5844, 0.6798, 0.6203], ["Sc", 0.4314, 0.8999, 0.3872], ["O", 0.5539, 0.009, 0.4713], ["Sc", 0.6277, 0.4261, 0.5472], ["O", 0.6615, 0.2418, 0.4983], ["O", 0.8099, 0.7692, 0.0173], ["Sc", 0.2584, 0.7896, 0.1742], ["O", 0.7954, 0.2151, 0.81], ["Sc", 0.3083, 0.6594, 0.9161], ["O", 0.4916, 0.7065, 0.9017], ["O", 0.5653, 0.5954, 0.4569], ["Sc", 0.2247, 0.4743, 0.184], ["Sc", 0.2479, 0.9631, 0.9613], ["Sc", 0.3977, 0.6333, 0.4255], ["O", 0.5895, 0.176, 0.0251], ["Sc", 0.5964, 0.1885, 0.8414], ["O", 0.1121, 0.1531, 0.2157], ["Sc", 0.2826, 0.1242, 0.2665], ["Sc", 0.5479, 0.5374, 0.8887], ["Sc", 0.1735, 0.2174, 0.0546], ["O", 0.6015, 0.2954, 0.2538], ["O", 0.3286, 0.4938, 0.3378], ["O", 0.0944, 0.446, 0.31], ["O", 0.5934, 0.0867, 0.6937], ["O", 0.7311, 0.5922, 0.8744], ["O", 0.0026, 0.1859, 0.673], ["Sc", 0.9775, 0.2095, 0.8462], ["O", 0.9875, 0.2049, 0.0217], ["O", 0.7585, 0.6725, 0.2315], ["Sc", 0.4758, 0.8784, 0.8414], ["O", 0.2992, 0.1005, 0.618], ["O", 0.782, 0.3944, 0.6513], ["O", 0.1236, 0.8807, 0.06], ["O", 0.7567, 0.8327, 0.4827], ["O", 0.8177, 0.0376, 0.5808], ["O", 0.9449, 0.8733, 0.2945], ["Sc", 0.1311, 0.1457, 0.5611], ["Sc", 0.6301, 0.3489, 0.0732], ["Sc", 0.1101, 0.4618, 0.7637], ["Sc", 0.5963, 0.108, 0.3224], ["O", 0.372, 0.5039, 0.8552], ["O", 0.4249, 0.7828, 0.5324], ["O", 0.6145, 0.3648, 0.8857], ["Sc", 0.3074, 0.1727, 0.7775], ["O", 0.7457, 0.4614, 0.4089], ["Sc", 0.1012, 0.8872, 0.386], ["Sc", 0.7329, 0.78, 0.863], ["O", 0.2998, 0.5575, 0.5704], ["O", 0.6104, 0.8276, 0.7204], ["O", 0.5477, 0.5233, 0.6913], ["O", 0.167, 0.1259, 0.8898], ["O", 0.9162, 0.6351, 0.4267], ["O", 0.8789, 0.7952, 0.765], ["O", 0.4102, 0.7508, 0.2873], ["Sc", 0.4352, 0.3419, 0.329], ["Sc", 0.1876, 0.4524, 0.4678], ["O", 0.8998, 0.3114, 0.2255], ["O", 0.143, 0.3911, 0.0479], ["O", 0.4246, 0.1687, 0.3744], ["Sc", 0.6633, 0.9566, 0.6018], ["O", 0.7782, 0.0972, 0.3079], ["O", 0.311, 0.0914, 0.0936], ["Sc", 0.7709, 0.2964, 0.3446], ["O", 0.2903, 0.8343, 0.831], ["Sc", 0.485, 0.1744, 0.5656], ["Sc", 0.9627, 0.3881, 0.0751], ["O", 0.3119, 0.3064, 0.2004], ["Sc", 0.7338, 0.6493, 0.4001], ["O", 0.9698, 0.3934, 0.8547], ["O", 0.0499, 0.8296, 0.5444], ["O", 0.2615, 0.6315, 0.0874], ["Sr", 0.5589, 0.7608, 0.1222], ["Sc", 0.7756, 0.595, 0.0676], ["O", 0.9109, 0.2962, 0.4681], ["O", 0.1532, 0.6232, 0.8198], ["Sc", 0.489, 0.0315, 0.0547], ["O", 0.2675, 0.95, 0.3331], ["Sc", 0.823, 0.2115, 0.619], ["O", 0.056, 0.4942, 0.5955], ["O", 0.0362, 0.061, 0.4311], ["O", 0.4583, 0.2634, 0.7345], ["O", 0.1366, 0.7298, 0.2968], ["O", 0.7922, 0.4094, 0.0279], ["Sc", 0.7845, 0.4121, 0.8349], ["Sc", 0.0376, 0.269, 0.3336], ["Sc", 0.3846, 0.4301, 0.6879], ["Sc", 0.9628, 0.6847, 0.2616], ["O", 0.6047, 0.9168, 0.9586], ["Sc", 0.8628, 0.9858, 0.4179], ["Sr", 0.0115, 0.7323, 0.9425], ["O", 0.5254, 0.9777, 0.2295], ["O", 0.7584, 0.6245, 0.594], ["O", 0.5882, 0.528, 0.0723], ["Sr", 0.2204, 0.7501, 0.6468], ["Sc", 0.8914, 0.4764, 0.5264], ["O", 0.9558, 0.5785, 0.1074], ["Sc", 0.8895, 0.7588, 0.5921], ["O", 0.4572, 0.3605, 0.5172], ["O", 0.1824, 0.2738, 0.451]]}, "structure_after_r2scan": {"lattice_angstrom": [[11.254, -0.148, 0.058], [-0.148, 11.043, 0.011], [0.058, 0.011, 11.316]], "sites_fractional": [["O", 0.2273, 0.3314, 0.719], ["O", 0.3749, 0.8665, 0.0518], ["Sr", 0.925, 0.0044, 0.1252], ["O", 0.4147, 0.0561, 0.8791], ["Sc", 0.5943, 0.6794, 0.6209], ["Sc", 0.4275, 0.9036, 0.3849], ["O", 0.5531, 0.0114, 0.468], ["Sc", 0.6313, 0.4245, 0.5498], ["O", 0.6618, 0.2421, 0.5008], ["O", 0.8164, 0.7813, 0.0193], ["Sc", 0.2578, 0.7884, 0.1755], ["O", 0.7897, 0.2126, 0.8081], ["Sc", 0.3098, 0.6557, 0.9164], ["O", 0.4917, 0.7076, 0.9022], ["O", 0.5702, 0.5979, 0.4597], ["Sc", 0.2297, 0.4698, 0.1867], ["Sc", 0.2489, 0.9595, 0.9596], ["Sc", 0.4037, 0.6351, 0.4299], ["O", 0.5863, 0.177, 0.0243], ["Sc", 0.5884, 0.185, 0.8409], ["O", 0.1095, 0.1486, 0.2165], ["Sc", 0.2808, 0.1272, 0.2639], ["Sc", 0.5485, 0.5377, 0.8878], ["Sc", 0.1634, 0.2073, 0.053], ["O", 0.6037, 0.2982, 0.2548], ["O", 0.3312, 0.4952, 0.3406], ["O", 0.0977, 0.4471, 0.3119], ["O", 0.5821, 0.0791, 0.6944], ["O", 0.7345, 0.5976, 0.877], ["O", 0.0006, 0.1918, 0.675], ["Sc", 0.9667, 0.2037, 0.8468], ["O", 0.98, 0.1942, 0.0209], ["O", 0.7621, 0.6714, 0.2304], ["Sc", 0.4805, 0.8819, 0.838], ["O", 0.2961, 0.0984, 0.6182], ["O", 0.7842, 0.3967, 0.6536], ["O", 0.1246, 0.873, 0.0588], ["O", 0.7547, 0.8329, 0.4824], ["O", 0.8151, 0.0379, 0.5799], ["O", 0.9431, 0.8735, 0.2974], ["Sc", 0.1301, 0.1491, 0.5645], ["Sc", 0.6274, 0.3491, 0.0727], ["Sc", 0.1087, 0.4563, 0.7586], ["Sc", 0.5956, 0.1111, 0.3209], ["O", 0.3736, 0.5003, 0.8545], ["O", 0.4272, 0.7879, 0.5317], ["O", 0.6141, 0.3648, 0.885], ["Sc", 0.305, 0.171, 0.7769], ["O", 0.7471, 0.4638, 0.4125], ["Sc", 0.0992, 0.8898, 0.3865], ["Sc", 0.7372, 0.7879, 0.8661], ["O", 0.3031, 0.5576, 0.5717], ["O", 0.6174, 0.8268, 0.7222], ["O", 0.5513, 0.5235, 0.6935], ["O", 0.1652, 0.1184, 0.8886], ["O", 0.9178, 0.6397, 0.4257], ["O", 0.8834, 0.8015, 0.7669], ["O", 0.4088, 0.7512, 0.2886], ["Sc", 0.4384, 0.3443, 0.332], ["Sc", 0.188, 0.4543, 0.4659], ["O", 0.9031, 0.3164, 0.2274], ["O", 0.1412, 0.3836, 0.0554], ["O", 0.423, 0.168, 0.3756], ["Sc", 0.6579, 0.9573, 0.5971], ["O", 0.7764, 0.099, 0.3085], ["O", 0.3068, 0.0908, 0.0921], ["Sc", 0.7725, 0.2999, 0.3443], ["O", 0.2951, 0.8325, 0.831], ["Sc", 0.4805, 0.172, 0.5646], ["Sc", 0.9606, 0.3862, 0.0735], ["O", 0.3189, 0.3072, 0.2041], ["Sc", 0.7376, 0.6538, 0.3992], ["O", 0.969, 0.39, 0.8582], ["O", 0.0541, 0.8316, 0.5464], ["O", 0.2675, 0.628, 0.0895], ["Sr", 0.5536, 0.7579, 0.1217], ["Sc", 0.777, 0.598, 0.0668], ["O", 0.9099, 0.298, 0.4674], ["O", 0.1555, 0.6181, 0.8189], ["Sc", 0.4844, 0.0311, 0.0562], ["O", 0.265, 0.9504, 0.3308], ["Sc", 0.8242, 0.2143, 0.618], ["O", 0.0574, 0.4955, 0.5941], ["O", 0.034, 0.0649, 0.4347], ["O", 0.4575, 0.2634, 0.7324], ["O", 0.1336, 0.7317, 0.296], ["O", 0.7905, 0.4088, 0.0276], ["Sc", 0.7838, 0.4119, 0.8358], ["Sc", 0.0366, 0.2654, 0.3341], ["Sc", 0.3854, 0.4305, 0.6857], ["Sc", 0.9642, 0.6829, 0.2597], ["O", 0.6051, 0.9207, 0.9568], ["Sc", 0.8615, 0.99, 0.4159], ["Sr", 0.0133, 0.7269, 0.9371], ["O", 0.523, 0.9795, 0.2285], ["O", 0.765, 0.6255, 0.5953], ["O", 0.589, 0.5305, 0.0704], ["Sr", 0.2235, 0.7508, 0.6474], ["Sc", 0.8933, 0.4817, 0.5263], ["O", 0.9554, 0.5791, 0.1032], ["Sc", 0.8903, 0.7679, 0.5947], ["O", 0.4589, 0.3607, 0.5183], ["O", 0.1821, 0.274, 0.4492]]}, "run_times": ["r²SCAN and HSE06 on the channel's crystal in our DFT code (4 atoms): 11 s on 16 vCPUs (Intel Xeon).", "melt, quench and vibrations of the glass with PET-MAD, 6 runs (103 atoms): 1,212 to 1,484 s each on 4 vCPUs (Intel Xeon).", "r²SCAN relaxation of the glass in our DFT code, 6 runs (103 atoms): 167 to 566 s each on 16 vCPUs (AMD EPYC, Intel Xeon).", "levels of the glass in our DFT code, once with HSE06 and twice with dielectric-dependent PBE0, 6 runs (103 atoms): 235 to 528 s each on 16 vCPUs (AMD EPYC, Intel Xeon).", "melt and quench of the insulator on the channel with PET-MAD, 10 runs (292 atoms): 839 to 3,001 s each on 16 vCPUs (AMD EPYC, Intel Xeon).", "r²SCAN relaxation of the stack in our DFT code, 10 runs (382 atoms): 381 to 1,283 s each on 16 vCPUs (AMD EPYC, Intel Xeon)."]}